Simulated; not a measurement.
{"formula": "Ba2Mg15In2", "space_group": "R-3m", "property": "relaxed structure and formation energy", "method": {"name": "r²SCAN", "program": "dft", "known_error": "On alloys and other crystals with few anions or none in our tests, it missed measured formation enthalpies by 0.05 eV per atom and volumes by 1.5% on average. Its competing phases and elements may have used any of our builds. Put on one zero, their energies agreed within 0.13 meV per atom in nine of ten, but about one magnetic run in fifty ended in another state."}, "notes": ["A learned potential took the relaxation's first steps, and DFT finished it. No distortion of lower symmetry was looked for, except any that an order of spins or orbitals brings, so the crystal may be unstable against one.", "The hull is built from a list of measured and predicted phases of these elements, in the same method. Most of those were relaxed by a learned potential and then loosely by DFT, which in a few left the potential's cell as it was.", "The states at the Fermi level are averaged over about 0.1 eV.", "A label such as Mg1 counts that element's sites, in the structure's order.", "The formation energy is relative to bcc Ba, hcp Mg and tetragonal In.", "Our list of phases has no other structure of this formula, so none was compared."], "structure": {"cell": {"a": 10.566, "c": 15.468}, "sites": [["Ba", "6c", 0, 0, 0.3338], ["Mg", "9d", 0.5, 0, 0.5], ["Mg", "18f", 0.2932, 0, 0], ["Mg", "18h", 0.1669, 0.8331, 0.4892], ["In", "6c", 0, 0, 0.0981]], "relaxed_in": "r²SCAN", "before_relaxation": {"source": "a calculated one from the Alexandria database", "space_group": "R-3m", "cell": {"a": 10.597, "c": 15.494}, "sites": [["Ba", "6c", 0, 0, 0.3333], ["Mg", "9d", 0.5, 0, 0.5], ["Mg", "18f", 0.2969, 0, 0], ["Mg", "18h", 0.1645, 0.8355, 0.4885], ["In", "6c", 0, 0, 0.0985]]}}, "values": {"formation_energy_eV_per_atom": -0.128, "energy_above_hull_meV_per_atom": 18, "cohesive_energy_eV_per_atom": 1.95, "band_gap_eV": 0.0, "states_at_fermi_level_per_eV_per_atom": 0.3, "unenhanced_sommerfeld_coefficient_mJ_per_K2_per_mol_of_atoms": 0.71, "density_g_per_cm3": 2.89, "volume_Å3_per_atom": 26.24, "magnetic_order": "none", "dimensions_of_bonding": 3, "is_polar": false, "nearest_neighbours_Å": {"In–In": 3.03, "Mg–Mg": 3.03, "Ba–In": 3.65}, "neighbours": {"Ba": "1 In at 3.65 Å and 18 Mg at 3.75 to 4.10 Å", "Mg1": "8 Mg (4 at 3.03 and 4 at 3.05 Å), 2 In at 3.23 Å and 2 Ba at 4.00 Å [icosahedron]", "Mg2": "8 Mg at 3.03 to 3.25 Å, 2 In at 3.45 Å and 2 Ba at 3.75 Å [distorted icosahedron]", "Mg3": "8 Mg at 3.05 to 3.25 Å, 1 In at 3.28 Å and 3 Ba (2 at 3.89 and 1 at 4.10 Å) [distorted icosahedron]", "In": "1 In at 3.03 Å, 12 Mg (3 at 3.23, 3 at 3.28 and 6 at 3.45 Å) and 1 Ba at 3.65 Å"}, "lowest_mixture_of_other_formulas": [{"formula": "BaMg11", "space_group": "I4_1/amd", "share_of_atoms": 0.632, "formation_energy_eV_per_atom": -0.057, "structure_is_from": "Alexandria"}, {"formula": "BaMg2In2", "space_group": "I4/mmm", "share_of_atoms": 0.263, "formation_energy_eV_per_atom": -0.421, "structure_is_from": "the Materials Project"}, {"formula": "Mg", "share_of_atoms": 0.105}], "energy_above_that_mixture_meV_per_atom": 18}, "notes_on_the_results": {"notes": ["The relaxed crystal is itself among the listed phases, one from Alexandria.", "No moments survive from a start with parallel spins."]}, "run_times": {"relaxation_and_ground_state": ["The learned potential PET-MAD, first guess at the structure, which DFT may not use (19 atoms): 12 s on 4 vCPUs (Intel Xeon).", "r²SCAN single point, 2 runs (19 atoms): 16 s (80 k-points, light settings) and 26 s (3×3×3 k-mesh, spin-polarised) on 4 vCPUs (AMD EPYC).", "r²SCAN single point, 2 runs (19 atoms): 12 s (80 k-points, spin-polarised, light settings) and 13 s (200 k-points) on 16 vCPUs (AMD EPYC).", "r²SCAN relaxation (19 atoms, 108 k-points, 5 steps): 14 s on 16 vCPUs (AMD EPYC).", "r²SCAN single point with band energies (19 atoms, 108 k-points, bands at 69 k-points): 17 s on 16 vCPUs (AMD EPYC).", "Together these used 19 vCPU-minutes."]}}